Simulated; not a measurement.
{"formula": "Mg2TaNi3Sb3", "space_group": "Cc", "property": "Mössbauer parameters", "of": {"nucleus": "121Sb"}, "method": {"name": "r²SCAN", "program": "dft", "known_error": "In our tests its isomer shifts missed 16 measured ones by 0.5 mm/s on average, and its quadrupole couplings missed 83 measured ones of various elements, three of them Sb's, by 10% in the median."}, "notes": ["The parameters are for atoms at rest. Velocities are for the γ ray of 37.13 keV. The coupling is eQVzz, for the ground level's tabulated quadrupole moment Q of −543 mb (Stone, IAEA, INDC(NDS)-0833, 2021). A site's number counts its element's sites in the structure's order.", "The isomer shift is against InSb, from the density at the nucleus by a straight line that is fitted to the measured shifts of 16 sites. In our tests that line put InSb itself at +0.47 mm/s, and not at zero. How well it ranks similar crystals hasn't been tested.", "Spin–orbit coupling is left out, which can move the gradients at and beside Ta and Sb. In our tests it moved some heavy elements' by next to nothing, and Bi's in Bi₂Se₃ by over half.", "Where the asymmetry is near 1, the signs and Vzz's axis say little."], "caution": "The crystal's structure or ground state is in some doubt; see the notes after the results.", "values": {"sites": {"Sb1": {"isomer_shift_mm_per_s": 2.44, "quadrupole_coupling_mm_per_s": -1.96, "Vzz_1e21_V_per_m2": 4.46, "asymmetry": 0.78, "Vzz_axis": "at 34° to its shortest bond (to Ni)"}, "Sb2": {"isomer_shift_mm_per_s": 2.56, "quadrupole_coupling_mm_per_s": -1.45, "Vzz_1e21_V_per_m2": 3.32, "asymmetry": 0.91, "Vzz_axis": "at 58° to its shortest bond (to Ni)"}, "Sb3": {"isomer_shift_mm_per_s": 2.52, "quadrupole_coupling_mm_per_s": -2.26, "Vzz_1e21_V_per_m2": 5.15, "asymmetry": 0.28, "Vzz_axis": "at 17° to its shortest bond (to Ni)"}}, "mean_isomer_shift_mm_per_s": 2.51}, "structure": {"cell": {"a": 7.358, "b": 12.73, "c": 7.341, "beta": 109.46}, "sites": [["Mg", "4a", 0, 0.0835, 0], ["Mg", "4a", 0.0051, 0.2508, 0.5004], ["Ta", "4a", 0.0059, 0.4171, 0.0037], ["Ni", "4a", 0.3619, 0.4162, 0.121], ["Ni", "4a", 0.385, 0.2411, 0.6212], ["Ni", "4a", 0.3891, 0.0757, 0.1377], ["Sb", "4a", 0.2471, 0.0838, 0.7544], ["Sb", "4a", 0.2551, 0.2476, 0.2505], ["Sb", "4a", 0.2581, 0.4132, 0.7491]], "relaxed_in": "r²SCAN", "starting_structure": "a calculated one from the Open Quantum Materials Database"}, "ground_state": {"method": "r²SCAN", "program": "dft", "energy_above_hull_meV_per_atom": 0, "magnetic_order": "none"}, "notes_on_the_results": {"notes": ["By Löwdin's projections, Sb1's valence shell holds 1.65 s and 4.13 p electrons, of which the p orbital along the axis of Vzz holds 1.36 electrons, and the two across it 1.39 each on average; Sb2's valence shell holds 1.64 s and 4.12 p electrons, of which the p orbital along the axis of Vzz holds 1.39 electrons, and the two across it 1.37 each on average; Sb3's valence shell holds 1.65 s and 4.13 p electrons, of which the p orbital along the axis of Vzz holds 1.35 electrons, and the two across it 1.39 each on average. These counts move charge from anions to cations, so they compare only between sites with like neighbours, and to about 0.03 electron. In our tests an imbalance of under 0.2 electron followed the gradient poorly. In a few test crystals an s electron was worth about −19 mm/s of shift, and a p electron +1.", "The remaining notes are on the crystal's structure and ground state.", "Without spin–orbit coupling, a narrow gap in r²SCAN of a compound of Sb, Te, Hg or Tl can be too wide as well as too narrow."]}, "run_times": {"this_property": ["r²SCAN single point with electric field gradients (18 atoms, 5×5×5 k-mesh): 26 s on 16 vCPUs (AMD EPYC).", "r²SCAN single point (18 atoms, 5×5×5 k-mesh): 36 s on 16 vCPUs (AMD EPYC).", "Together these used 17 vCPU-minutes."]}}